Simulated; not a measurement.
{"formula": "MgGaAlGe", "space_group": "Pm", "property": "band gap", "method": {"name": "HSE06, without phonons or spin–orbit coupling", "program": "dft", "known_error": "In our tests HSE06 closed several narrow gaps, of up to 0.3 eV, and an optical one of 0.75 eV. A zero can also be false where the real crystal has a lower symmetry."}, "structure": {"cell": {"a": 4.406, "b": 3.213, "c": 5.582, "beta": 110.64}, "sites": [["Mg", "1a", 0, 0, 0], ["Ga", "1a", 0.0727, 0, 0.5152], ["Al", "1b", 0.535, 0.5, 0.4231], ["Ge", "1b", 0.4625, 0.5, 0.9064]], "relaxed_in": "r²SCAN", "starting_structure": "a calculated one from the Alexandria database"}, "values": {"band_gap_eV": 0.0}, "ground_state": {"method": "r²SCAN", "program": "dft", "energy_above_hull_meV_per_atom": 175, "band_gap_eV": 0.0, "magnetic_order": "none"}, "run_times": {"this_property": ["HSE06 single point with band energies (4 atoms, 200 k-points, bands at 7 k-points): 38 s on 16 vCPUs (Intel Xeon)."]}}